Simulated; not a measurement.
{"property": "segregation of a dopant, solute or vacancy to a planar fault", "host": "Re", "host_structure": "hcp", "fault": "I2 stacking fault on (0 0 0 1)", "guest": "Mo on a site of Re", "series": ["Guests on sites of Re at the I2 stacking fault on (0 0 0 1) in hcp Re"], "definition": "A segregation energy is that of the cell with the guest at a site, less that with it at the reference, 12.3 Å from the fault's middle. A negative one means that the fault binds the guest.", "method": "r²SCAN, with plane waves and PAW, in a fixed periodic cell of 144 sites, in which the faults lie 27 Å apart and the guest 9.6 Å from its images. The learned potential PET-MAD, which knows no charge, relaxed 15 starts, with the guest or its neighbours pushed off each site. r²SCAN relaxed every atom, from each ideal site, keeping each start's symmetry. The plane waves faded out smoothly about a cutoff of 450 eV, with Gaussian smearing of 0.2 eV, and energies are taken to zero width. It was relaxed on 4×4×1 k-points, and its energy is on 7×7×2. The DFT code's search for lower electronic states ran on each final structure, on the coarser mesh, and included magnetic ones. PBEsol and RPBE repeated the main sites as single points on r²SCAN's structures, at 330 and 330 eV. The structures were scaled by 0.997 for PBEsol and 1.009 for RPBE, which brings the pure host to that functional's own volume. There is no spin–orbit coupling, and no vibration or temperature. Neighbours are listed out to 3.34 Å, or to 1.22 times the nearest one's distance if that is more.", "known_errors": "No segregation energy has been checked directly. The changes that they imply in an intrinsic fault's energy missed their check against four measured alloys of Cu and Ag, with 5 to 10% of solute: all fell, as measured, but the median error was 75% (8 mJ/m²), and the three of Cu fell too far. Wider or longer cells, or denser k-meshes, moved the energies of ten substitutional solutes in nonmagnetic elemental metals by 0.005 eV (5%) on average, and at most by 0.02. Larger cells weren't tried in compounds. A search with three times the starts and no symmetry changed one of 13 cases drawn at random, none of them an interstitial, by over 0.01 eV. That was Ni in TiN, by 0.06, which can leave its site in several directions. A metal's expansion is an estimate, corrected by the finer mesh's stress and a guessed stiffness, and can differ by 0.05 Å from its relaxed structure's.", "segregation_energy_on_the_site_nearest_the_fault's_middle_eV": {"r2SCAN": -0.226, "PBEsol": -0.201, "RPBE": -0.197}, "agreement": "The methods agree on the sign. They span 0.029, or 14% of their mean size.", "sites": [{"height_ang": -1.11, "segregation_energy_eV": {"r2SCAN": -0.226, "PBEsol": -0.201, "RPBE": -0.197}, "r2SCAN": {"without_the_guest": {"stacking": "cubic", "neighbours_ang": "3 Re at 2.731, 9 Re at 2.759", "bader_charge_e": -0.03}, "neighbours_ang": "3 Re at 2.746, 7 Re at 2.783, 2 Re at 2.789", "move_off_the_site_ang": 0.02, "bader_charge_e": 0.62, "segregation_on_the_coarser_mesh_eV": -0.229}}, {"height_ang": -3.36, "segregation_energy_eV": {"r2SCAN": -0.09, "PBEsol": -0.075, "RPBE": -0.075}, "r2SCAN": {"without_the_guest": {"stacking": "hexagonal", "neighbours_ang": "3 Re at 2.728, 9 Re at 2.759", "bader_charge_e": 0.03}, "neighbours_ang": "8 Re at 2.771, 4 Re at 2.774", "move_off_the_site_ang": 0.02, "bader_charge_e": 0.65, "segregation_on_the_coarser_mesh_eV": -0.1}}, {"height_ang": -5.58, "segregation_energy_eV": {"r2SCAN": 0.002}, "r2SCAN": {"without_the_guest": {"stacking": "hexagonal", "neighbours_ang": "3 Re at 2.728, 3 Re at 2.749, 6 Re at 2.759", "bader_charge_e": 0.0}, "neighbours_ang": "2 Re at 2.756, 4 Re at 2.762, 6 Re at 2.774", "move_off_the_site_ang": 0.01, "bader_charge_e": 0.63, "segregation_on_the_coarser_mesh_eV": 0.001}}, {"height_ang": -10.04, "segregation_energy_eV": {"r2SCAN": 0.004}, "r2SCAN": {"without_the_guest": {"stacking": "hexagonal", "neighbours_ang": "3 Re at 2.735, 3 Re at 2.747, 6 Re at 2.759", "bader_charge_e": 0.0}, "neighbours_ang": "2 Re at 2.761, 4 Re at 2.768, 6 Re at 2.773", "move_off_the_site_ang": 0.01, "bader_charge_e": 0.63, "segregation_on_the_coarser_mesh_eV": 0.004}}, {"height_ang": -12.28, "role": "the reference", "stands_at_eV": 0.0, "r2SCAN": {"without_the_guest": {"stacking": "hexagonal", "neighbours_ang": "3 Re at 2.735, 3 Re at 2.747, 6 Re at 2.759", "bader_charge_e": 0.0}, "neighbours_ang": "2 Re at 2.760, 6 Re at 2.770, 4 Re at 2.774", "move_off_the_site_ang": 0.01, "bader_charge_e": 0.63}}], "change_in_the_fault's_energy_for_each_percent_of_those_sites_mJ_per_m2": {"about": "It's an estimate for dilute guests spread at random, with no segregation. One part sums the energies on the 6 atomic planes of Re nearest the fault, and is uncertain by about 0.7, from the reference alone. The other is from the clean fault's energies in the DFT code under biaxial strains of ±2%, as each per cent changes the lattice by +0.025%, taken as alike along all axes.", "r2SCAN": -15.4, "its_parts": {"from_the_sites": -15.3, "from_the_lattice": -0.1}}, "relaxation_volume_at_the_reference_from_the_cell's_pressure_r2SCAN_ang3": 1.1, "clean_fault_r2SCAN": {"energy_mJ_per_m2": 201, "expansion_along_the_normal_ang": 0.01, "volume_for_each_site_ang3": 14.71}, "perfect_crystal_r2SCAN": {"space_group": "P6_3/mmc (194)", "unstrained_cell_to_which_the_indices_refer": {"a_ang": 2.759, "b_ang": 2.759, "c_ang": 4.461, "alpha": 90.0, "beta": 90.0, "gamma": 120.0}, "bulk_modulus_at_fixed_shape_and_sites_GPa": 387}, "structures_r2SCAN": {"about": "The atoms are those nearest the guest, in Å from it, with z along the fault's normal.", "cell_ang": [[8.276, -4.778, 0.0], [0.0, 9.557, 0.0], [-1.379, -0.796, 26.776]], "at_a_height_of_-1.11_ang": ["Mo 0.000 0.000 0.000", "Re 0.002 -1.611 2.223", "Re -1.394 0.807 2.223", "Re 1.396 0.806 2.224", "Re 1.395 2.407 -0.024", "Re 2.782 0.005 -0.024", "Re -1.387 -2.412 -0.024", "Re 1.388 -2.412 -0.024", "Re -2.782 0.005 -0.024", "Re -1.395 2.407 -0.024", "Re -1.381 -0.797 -2.285", "Re 0.003 1.600 -2.284", "Re 1.387 -0.797 -2.284", "Re -2.740 -1.582 2.190", "Re 2.744 -1.583 2.190", "Re 0.001 3.168 2.190", "Re 0.003 -3.173 -2.268", "Re -2.746 1.589 -2.268", "Re 2.752 1.589 -2.268", "Re -0.001 -0.001 -4.491", "Re -0.001 1.591 4.453", "Re 1.377 -0.797 4.453", "Re -1.380 -0.797 4.453", "Re -1.376 -3.993 2.203", "Re 1.378 -3.992 2.203", "Re -4.146 0.804 2.203", "Re -2.768 3.190 2.203", "Re -4.135 -2.387 -0.021", "Re 0.000 4.776 -0.020", "Re 4.136 -2.388 -0.020"], "at_the_reference": ["Mo 0.000 0.000 0.000", "Re 1.378 0.795 -2.256", "Re 1.378 0.795 2.257", "Re -0.009 -1.604 -2.256", "Re -1.393 0.794 -2.256", "Re -0.009 -1.604 2.257", "Re -1.393 0.794 2.257", "Re 1.386 2.401 -0.002", "Re 2.772 0.000 -0.002", "Re 1.384 -2.403 -0.002", "Re -1.389 2.400 -0.002", "Re -1.387 -2.402 -0.002", "Re -2.774 0.000 -0.002", "Re 2.741 -1.592 -2.223", "Re -0.008 3.170 -2.223", "Re 2.741 -1.592 2.223", "Re -0.008 3.170 2.223", "Re -2.758 -1.592 -2.224", "Re -2.758 -1.592 2.224", "Re -0.004 -0.002 4.465", "Re -0.002 -0.001 -4.470", "Re 2.758 3.183 -2.234", "Re 4.135 0.797 -2.234", "Re 4.134 2.387 -0.002", "Re -0.002 -4.776 -0.002", "Re 1.369 -3.993 -2.234", "Re -4.138 2.386 -0.002", "Re -2.773 3.182 -2.234", "Re 1.369 -3.993 2.236", "Re -2.773 3.182 2.236"]}, "run_times": ["r²SCAN relaxation of the perfect crystal, in the DFT code (2 atoms): 23 s on 8 vCPUs (AMD EPYC).", "r²SCAN relaxation of a fault, with single points of it and of the perfect crystal, in the DFT code (12 atoms): 305 s on 16 vCPUs (AMD EPYC).", "a search of a guest's sites and forms on the learned potential PET-MAD (144 atoms): 59 s on 16 vCPUs (AMD EPYC).", "r²SCAN runs of the wide cell without a guest, in the DFT code, 2 runs (144 atoms): 194 to 672 s each on 16 vCPUs (AMD EPYC, AMD EPYC 9755).", "r²SCAN relaxation and single point of a guest at one site, in the DFT code, 5 runs (144 atoms): 3,199 to 5,375 s each on 16 vCPUs (AMD EPYC, Intel Xeon, Intel Xeon Platinum 8488C).", "PBEsol search for the perfect crystal's volume, in the DFT code (2 atoms): 11 s on 8 vCPUs (AMD EPYC).", "PBEsol single points on r²SCAN's structures, in the DFT code, 3 runs (144 atoms): 1,209 to 2,008 s each on 16 vCPUs (Intel Xeon, Intel Xeon 6975P-C).", "RPBE search for the perfect crystal's volume, in the DFT code (2 atoms): 14 s on 8 vCPUs (AMD EPYC).", "RPBE single points on r²SCAN's structures, in the DFT code, 3 runs (144 atoms): 1,139 to 1,738 s each on 16 vCPUs (Intel Xeon, Intel Xeon 6975P-C)."]}